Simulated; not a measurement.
{"material": "ZrO2 with Sc on 6.25% of the cation sites and V on 6.25% of the cation sites, stress-free", "series": ["ZrO2 with 2 Sc on cation sites and 2 X on cation sites, in a cell of 32 formula units, stress-free: the element X changes", "Fluorite oxides with 2 Sc on cation sites and 2 V on cation sites, in a cell of 32 formula units, stress-free: the host changes", "ZrO2 with 2 X on cation sites and 2 V on cation sites, in a cell of 32 formula units, stress-free: the element X changes", "ZrO2 with n Sc on cation sites and n V on cation sites, in a cell of 32 formula units, stress-free: the number n changes"], "method": "Plane-wave PAW DFT in our DFT code, with static nuclei, in a neutral periodic cell of 32 formula units, Zr28Sc2V2O64. Structures were searched with the learned potential PET-MAD, which also proposed the steps, and relaxed on r²SCAN+rVV10's forces at the k-point (¼, ¼, ¼). Values in r²SCAN, PBEsol and LDA are each relaxed again in that functional, on its own lattice, and HSE06's are single points on the r²SCAN+rVV10 structures. Energies, gaps and charges are taken on four k-points that include Γ, after a search for lower electronic states, which also tries spin in the main method, and in the others if the gap is narrow. A gap is between the last filled and the first empty level there, a defect's included. The smooth cutoff is centred at 570 eV, or 510 eV in HSE06. The cell's edges are free and its angles held, but for the monoclinic phase's own. The polar phase's long axis is a, its polar and spacer layers alternate along b, and its polar axis is c. Space groups are those of the pure oxides. Each phase was tested for a plateau by relaxing its atoms further, towards 0.001 eV/Å, and then its cell if they moved, and any fall of over 0.5 meV per formula unit was kept. The cations are in one fixed quasi-random arrangement. Coordinations are Hoppe's effective ones, with their weighted bond lengths. The search for the tetragonal phase leans against forms in which Hf and Zr lose their eighth bond, and of two searches for a sevenfold phase, one that keeps it whole is preferred to one that half collapses. Two cells' levels are lined up by the mean electrostatic potential at their O atoms. There is no vibrational, surface or interface energy.", "known_errors": ["The checks against measurements give mean differences, for r²SCAN+rVV10 unless another method is named. Our marks were set beforehand. A value's is in brackets, and changes between compositions or stresses have to be within 50% of their size, with 80% going the right way.", "The polar phase's lattice constants, against measured ones of HfO2 with Ce, Y or Zr and of ZrO2: 0.6% off on 16 values (mark 1%). This met our marks.", "The HSE06 gap, against a film of Hf0.5Zr0.5O2: 6% too high on 1 value (mark 10%). This met our marks.", "The tetragonal phase's energy over the monoclinic's at 0 K, against the heats of that change in hot HfO2 and ZrO2: 28% too high on 2 values (mark 30%); the change is 98% off. This missed our marks.", "Whether the dopants with which one lab found a high remanent polarisation (Y, La, Sr, Ba, Nd, Sm and Er) favour polar over monoclinic HfO2, at 6.25%, more than those with a low one (Al, Ga, In, Mg, Co and Ni): 42 of 42 pairs go the right way. This met our marks. The order within either group wasn't tested.", "Which way HfO2's phases move with more Y, Sr, Ba, Mg or Ce, against experiment: 5 of 6 go the right way. This met our marks. The wrong one is Mg's.", "Other dopants weren't checked, nor the effects of vacancies or strain.", "VASP's r²SCAN+rVV10 differs by 6% on 23 energies (of 36 meV per formula unit on average).", "In undoped crystals, on 33 energies (of 47 meV per formula unit on average), the differences from the RPA are 6% for r²SCAN+rVV10, 33% for r²SCAN, 13% for PBEsol, 35% for LDA and 50% for HSE06.", "A doped cell's stress-free phases are searched twice, the second time harder. So a lower form may remain.", "Another quasi-random arrangement of the dopants changed 84 energies between phases by 24% on average, and 28 meV per formula unit at most."], "energy_over_the_polar_phase_meV_per_formula_unit": {"monoclinic (P2₁/c)": {"r²SCAN+rVV10": -27.9, "r²SCAN": -40.7, "PBEsol": -45.9, "LDA": -37.0, "HSE06": -51.5, "methods_agree_on_the_sign": "yes"}, "antipolar orthorhombic (Pbca)": {"r²SCAN+rVV10": 3.6, "r²SCAN": 14.6, "PBEsol": 3.3, "LDA": -6.3, "HSE06": 25.0, "methods_agree_on_the_sign": "no"}, "tetragonal (P4₂/nmc)": {"r²SCAN+rVV10": -19.8, "r²SCAN": -15.9, "PBEsol": -16.1, "LDA": -26.2, "HSE06": -18.0, "methods_agree_on_the_sign": "yes"}}, "lowest_of_these": {"r²SCAN+rVV10": "monoclinic", "r²SCAN": "monoclinic", "PBEsol": "monoclinic", "LDA": "monoclinic", "HSE06": "monoclinic"}, "r²SCAN+rVV10_over_the_polar_phase_in_two_other_quasi_random_arrangements_searched_once_meV_per_formula_unit": [{"monoclinic": -25.3, "antipolar": 5.2, "tetragonal": -26.5}, {"monoclinic": -20.9, "antipolar": -4.3, "tetragonal": 11.4}], "changes": {"from": "ZrO2, stress-free", "the monoclinic (P2₁/c) phase's energy over the polar phase's, in meV per formula unit": {"r²SCAN+rVV10": 6.3, "r²SCAN": 9.7, "PBEsol": 6.8, "LDA": 2.5, "HSE06": 11.2, "methods_agree_on_the_sign": "yes"}, "the antipolar orthorhombic (Pbca) phase's energy over the polar phase's, in meV per formula unit": {"r²SCAN+rVV10": 17.4, "r²SCAN": 24.6, "PBEsol": 14.5, "LDA": 6.9, "HSE06": 32.4, "methods_agree_on_the_sign": "yes"}, "the tetragonal (P4₂/nmc) phase's energy over the polar phase's, in meV per formula unit": {"r²SCAN+rVV10": -46.6, "r²SCAN": -46.3, "PBEsol": -42.1, "LDA": -36.3, "HSE06": -49.7, "methods_agree_on_the_sign": "yes"}, "the polar phase's gap, in eV": {"r²SCAN+rVV10": -2.19, "r²SCAN": -2.11, "PBEsol": -1.97, "LDA": -2.14, "HSE06": -2.14, "methods_agree_on_the_sign": "yes"}, "the polar phase's last filled and first empty levels, in eV": {"HSE06": [0.03, -2.11]}}, "phases": {"polar orthorhombic (Pca2₁)": {"search": "PET-MAD relaxed 51 starts, of which 51 kept this phase, and r²SCAN+rVV10 refined 2.", "r²SCAN+rVV10": {"a_b_c_A": [5.298, 5.037, 5.075], "volume_per_cation_site_A3": 33.86, "by_element": {"Sc": {"coordination": 6.3, "bond_A": 2.138, "bader_charge_e": 2.14}, "Zr": {"coordination": 6.4, "bond_A": 2.132, "bader_charge_e": 2.69}, "V": {"coordination": 4.7, "bond_A": 1.84, "bader_charge_e": 2.36}, "O": {"coordination": 3.1, "bond_A": 2.101, "bader_charge_e": -1.32}}, "mean_anion_shifts_from_fluorite_A": {"tetragonal_along_a": 0.384, "polar_along_c": 0.224, "antipolar_along_c": 0.249}, "rms_shift_from_the_pure_phase_A": 0.17}, "r²SCAN": {"a_b_c_A": [5.323, 5.049, 5.089]}, "PBEsol": {"a_b_c_A": [5.28, 5.026, 5.063]}, "LDA": {"a_b_c_A": [5.22, 4.988, 5.023]}, "gap_eV": {"r²SCAN+rVV10": 2.21, "r²SCAN": 2.29, "PBEsol": 1.9, "LDA": 1.76, "HSE06": 3.38}}, "monoclinic (P2₁/c)": {"search": "PET-MAD relaxed 51 starts, of which 51 kept this phase, and r²SCAN+rVV10 refined 2.", "r²SCAN+rVV10": {"a_b_c_A": [5.327, 5.105, 5.182], "angles_deg": [90.0, 90.0, 98.8], "volume_per_cation_site_A3": 34.82, "by_element": {"Sc": {"coordination": 6.1, "bond_A": 2.134, "bader_charge_e": 2.12}, "Zr": {"coordination": 6.6, "bond_A": 2.133, "bader_charge_e": 2.68}, "V": {"coordination": 4.3, "bond_A": 1.822, "bader_charge_e": 2.36}, "O": {"coordination": 3.2, "bond_A": 2.101, "bader_charge_e": -1.31}}}, "r²SCAN": {"a_b_c_A": [5.358, 5.126, 5.18], "angles_deg": [90.0, 90.0, 98.8]}, "PBEsol": {"a_b_c_A": [5.312, 5.098, 5.174], "angles_deg": [90.0, 90.0, 99.2]}, "LDA": {"a_b_c_A": [5.225, 5.05, 5.153], "angles_deg": [90.0, 90.0, 99.5]}, "gap_eV": {"r²SCAN+rVV10": 2.19, "r²SCAN": 2.24, "PBEsol": 1.91, "LDA": 1.74, "HSE06": 3.32}, "last_filled_and_first_empty_levels'_shifts_from_the_polar_phase_eV": {"HSE06": [0.05, -0.01]}}, "antipolar orthorhombic (Pbca)": {"search": "PET-MAD relaxed 51 starts, of which 51 kept this phase, and r²SCAN+rVV10 refined 3.", "r²SCAN+rVV10": {"a_b_c_A": [5.231, 5.0, 5.062], "volume_per_cation_site_A3": 33.1, "by_element": {"Sc": {"coordination": 6.8, "bond_A": 2.163, "bader_charge_e": 2.13}, "Zr": {"coordination": 6.8, "bond_A": 2.143, "bader_charge_e": 2.69}, "V": {"coordination": 5.8, "bond_A": 1.939, "bader_charge_e": 2.35}, "O": {"coordination": 3.4, "bond_A": 2.12, "bader_charge_e": -1.31}}}, "r²SCAN": {"a_b_c_A": [5.24, 5.014, 5.077]}, "PBEsol": {"a_b_c_A": [5.219, 4.991, 5.051]}, "LDA": {"a_b_c_A": [5.18, 4.954, 5.007]}, "gap_eV": {"r²SCAN+rVV10": 2.05, "r²SCAN": 2.05, "PBEsol": 1.8, "LDA": 1.8, "HSE06": 3.21}, "last_filled_and_first_empty_levels'_shifts_from_the_polar_phase_eV": {"HSE06": [-0.05, -0.21]}}, "tetragonal (P4₂/nmc)": {"search": "PET-MAD relaxed 67 starts, of which 67 kept this phase, and r²SCAN+rVV10 refined 6.", "r²SCAN+rVV10": {"a_b_c_A": [5.197, 5.09, 5.073], "volume_per_cation_site_A3": 33.55, "by_element": {"Sc": {"coordination": 6.4, "bond_A": 2.169, "bader_charge_e": 2.15}, "Zr": {"coordination": 6.5, "bond_A": 2.143, "bader_charge_e": 2.7}, "V": {"coordination": 4.0, "bond_A": 1.744, "bader_charge_e": 2.32}, "O": {"coordination": 3.0, "bond_A": 2.093, "bader_charge_e": -1.32}}, "rms_shift_from_the_pure_phase_A": 0.22, "share_of_Hf_and_Zr_with_eight_bonds_of_those_that_vacancies_allow": 0.86}, "r²SCAN": {"a_b_c_A": [5.221, 5.102, 5.085]}, "PBEsol": {"a_b_c_A": [5.175, 5.084, 5.063]}, "LDA": {"a_b_c_A": [5.105, 5.043, 5.021]}, "gap_eV": {"r²SCAN+rVV10": 2.83, "r²SCAN": 2.88, "PBEsol": 2.53, "LDA": 2.41, "HSE06": 3.99}, "last_filled_and_first_empty_levels'_shifts_from_the_polar_phase_eV": {"HSE06": [-0.09, 0.52]}}, "non-polar orthorhombic (Pbcn)": {"search": "PET-MAD relaxed 51 starts, of which 51 kept this phase, and r²SCAN+rVV10 refined 2.", "not_found": "In r²SCAN+rVV10 it relaxed to a structure nearer to the tetragonal phase. It ended 0.22 Å rms from the pure tetragonal phase, with 0 atoms over 0.7 Å from its sites, and 8% of the way to the antipolar phase. That end lies at -19.8 meV per formula unit from the polar phase."}}, "r²SCAN+rVV10_structure_of_the_polar_phase": {"cell_A": [[10.596, 0.0, 0.0], [0.0, 10.075, 0.0], [0.0, 0.0, 10.151]], "fractional_positions": {"Sc": "0.0193 0.0101 0.0019; 0.5259 0.5035 0.5035", "Zr": "0.0164 0.0077 0.4984; 0.9824 0.2403 0.2492; 0.9874 0.2384 0.7482; 0.0142 0.5048 0.0059; 0.0098 0.5058 0.5022; 0.9898 0.7437 0.2540; 0.9863 0.7444 0.7544; 0.2352 0.0107 0.2468; 0.2332 0.0046 0.7518; 0.2625 0.2415 0.9940; 0.2687 0.2378 0.4990; 0.2359 0.5042 0.7507; 0.2619 0.7405 0.0015; 0.2639 0.7363 0.4965; 0.5119 0.0142 0.0057; 0.5118 0.0002 0.4933; 0.4960 0.2551 0.2613; 0.4859 0.2393 0.7478; 0.5123 0.5158 0.9844; 0.4884 0.7417 0.2428; 0.7377 0.0097 0.2472; 0.7423 0.0043 0.7579; 0.7645 0.2459 0.9977; 0.7618 0.2398 0.5018; 0.7319 0.5111 0.2429; 0.7382 0.5072 0.7450; 0.7726 0.7518 0.0002; 0.7640 0.7387 0.4962", "V": "0.2215 0.4994 0.2647; 0.4667 0.7514 0.7530", "O": "0.1387 0.1499 0.1275; 0.1154 0.1440 0.3755; 0.1381 0.1396 0.6246; 0.1183 0.1461 0.8746; 0.0656 0.4137 0.1885; 0.1819 0.4086 0.4146; 0.0718 0.4021 0.6718; 0.1796 0.4084 0.9276; 0.1548 0.6300 0.1415; 0.1065 0.6405 0.3836; 0.1431 0.6379 0.6297; 0.1068 0.6430 0.8852; 0.0758 0.9023 0.1727; 0.1826 0.9040 0.4212; 0.0694 0.9046 0.6708; 0.1804 0.9045 0.9206; 0.3896 0.1363 0.1286; 0.3663 0.1023 0.3762; 0.3876 0.1008 0.6258; 0.3636 0.1040 0.8788; 0.3071 0.3836 0.1847; 0.4275 0.3407 0.4291; 0.3192 0.3414 0.6728; 0.4250 0.3475 0.9187; 0.4038 0.6311 0.1041; 0.3404 0.6029 0.3490; 0.4019 0.6198 0.6245; 0.3543 0.6134 0.8682; 0.3307 0.8646 0.1549; 0.4272 0.8353 0.4194; 0.3164 0.8373 0.6762; 0.4308 0.8441 0.9009; 0.6388 0.1447 0.1258; 0.6125 0.1365 0.3761; 0.6366 0.1192 0.6268; 0.6108 0.1444 0.8778; 0.5631 0.4115 0.1635; 0.6751 0.3904 0.4038; 0.5775 0.3903 0.6683; 0.6799 0.4131 0.9221; 0.6433 0.6430 0.1085; 0.6099 0.6385 0.3625; 0.6578 0.6157 0.6030; 0.5913 0.6490 0.8418; 0.5711 0.9098 0.1739; 0.6772 0.9033 0.4244; 0.5578 0.8664 0.6748; 0.6753 0.9111 0.9299; 0.8860 0.1083 0.1243; 0.8627 0.1072 0.3756; 0.8888 0.1040 0.6252; 0.8612 0.1144 0.8723; 0.8221 0.3484 0.1686; 0.9301 0.3387 0.4277; 0.8222 0.3418 0.6709; 0.9320 0.3461 0.9226; 0.8944 0.6153 0.1252; 0.8601 0.6025 0.3745; 0.8960 0.6098 0.6280; 0.8572 0.6118 0.8764; 0.8213 0.8436 0.1784; 0.9316 0.8429 0.4254; 0.8133 0.8401 0.6754; 0.9269 0.8540 0.9186"}}, "run_times": ["one phase's search with PET-MAD, and its r²SCAN+rVV10 relaxations in our DFT code, 20 runs (96 atoms): 136 to 772 s each on 8 vCPUs (AMD EPYC, AMD EPYC 9755, Intel Xeon).", "tighter r²SCAN+rVV10 relaxations of the phases in our DFT code, 12 runs (96 atoms): 52 to 90 s each on 8 vCPUs (AMD EPYC 9755).", "r²SCAN+rVV10 single points in our DFT code, with a search for lower electronic states and Bader charges (96 atoms): 1,856 s on 8 vCPUs (AMD EPYC 9755).", "the phases, bands and saddle relaxed again in r²SCAN, in our DFT code, with steps from PET-MAD (96 atoms): 1,518 s on 8 vCPUs (AMD EPYC 9755).", "tighter r²SCAN relaxations of the phases in our DFT code (96 atoms): 229 s on 8 vCPUs (AMD EPYC 9755).", "r²SCAN single points in our DFT code, with a search for lower electronic states (96 atoms): 817 s on 8 vCPUs (AMD EPYC 9755).", "the phases, bands and saddle relaxed again in PBEsol, in our DFT code, with steps from PET-MAD (96 atoms): 1,274 s on 8 vCPUs (AMD EPYC 9755).", "tighter PBEsol relaxations of the phases in our DFT code (96 atoms): 155 s on 8 vCPUs (AMD EPYC 9755).", "PBEsol single points in our DFT code, with a search for lower electronic states (96 atoms): 161 s on 8 vCPUs (AMD EPYC 9755).", "the phases, bands and saddle relaxed again in LDA, in our DFT code, with steps from PET-MAD (96 atoms): 1,589 s on 8 vCPUs (AMD EPYC 9755).", "tighter LDA relaxations of the phases in our DFT code (96 atoms): 117 s on 8 vCPUs (AMD EPYC 9755).", "LDA single points in our DFT code, with a search for lower electronic states (96 atoms): 194 s on 8 vCPUs (AMD EPYC 9755).", "HSE06 single points in our DFT code, with a search for lower electronic states (96 atoms): 58 s on one H100.", "r²SCAN+rVV10 single points in our DFT code, with a search for lower electronic states, 2 runs (96 atoms): 205 to 210 s each on 8 vCPUs (AMD EPYC 9755)."]}